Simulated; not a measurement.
{"formula": "Ba2IrPtZn6", "space_group": "Fm-3m", "property": "a calculation that gave no result", "of": {"calculation": "a search for hops corrected by DFT", "settings": {"ion": "Zn", "by": "interstitial", "directions": 1}}, "method": {"name": "a search for hops corrected by DFT, for the crystal as relaxed in r²SCAN", "program": "UPET 0.3.1, and the DFT code"}, "structure": {"cell": {"a": 9.758}, "sites": [["Ba", "8c", 0.25, 0.25, 0.25], ["Ir", "4a", 0, 0, 0], ["Pt", "4b", 0.5, 0.5, 0.5], ["Zn", "24e", 0.2486, 0, 0]], "relaxed_in": "r²SCAN", "starting_structure": "a calculated one from the Alexandria database"}, "ground_state": {"method": "r²SCAN", "program": "dft", "energy_above_hull_meV_per_atom": 0, "magnetic_order": "none"}, "notes_on_the_results": {"notes": ["No barrier is given for interstitial Zn, since what the learned potential takes for a saddle is, in DFT, lower than the place that it leads from, so the true saddle wasn't found. The search ran in the learned potential PET-MAD, in a supercell of 80 atoms that repeats every 13.8 Å, with the crystal's lattice held. The interstitial is neutral, since the crystal is a metal. As the potential relaxes it in this supercell, without DFT, the interstitial can rest in several forms. The lowest turned up only along one of the paths, and is at (0.00, 0.25, 0.25), with 4 Zn at 2.57 Å, 2 Ir at 2.76 to 2.80 Å and 2 Ba at 2.98 Å. Form A, which is 0.10 eV higher, is a pair of Zn atoms 2.31 Å apart that share one Zn site. In r²SCAN, the form that turned up along a path is the lowest, and form A is 0.30 eV higher. Energies are counted from the interstitial's lowest form, and the potential's values, in the same supercell, are in brackets. Those values, all of the potential's other figures below and the lengths of the hops come from structures that the potential relaxed and DFT didn't. The hop calculated in r²SCAN is one in which 3 atoms move together, by 2.55, 1.15 and 1.15 Å, with its saddle at 0.22 eV (0.27). The potential's own energies, on structures that it relaxed and DFT didn't, give 0.27 eV in this supercell. Taken as they stand, DFT's give a path along ⟨100⟩ at 0.30 eV. That figure fails a check, so it may be far off, and doesn't count as a value. In the supercell the potential has 0.27 eV for the saddle that limits its own easiest path, and on the same structures, with no atom moved, a second potential, PET-OMat, has 0.60 eV."]}, "run_times": {"this_calculation": ["The learned potential PET-MAD, relaxations and nudged elastic bands for an interstitial's hops, then single points of the smaller cell in PET-OMat (81 atoms, at least 4 paths, minima and saddles relaxed again with 321 atoms): 10 min on 16 vCPUs (AMD EPYC).", "The learned potential PET-MAD, finite-difference Hessian to precondition DFT's steps, 3 runs (81 atoms): 52 to 63 s each on 4 vCPUs (Intel Xeon), summing to 2.9 min.", "r²SCAN single point, 6 runs (81 atoms, 3×3×3 k-mesh): 69 s to 2.2 min each on 16 vCPUs (AMD EPYC), summing to 10 min.", "Together these used 5.6 vCPU-hours."]}}